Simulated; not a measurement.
{"formula": "LaCoAl3", "space_group": "Pnma", "property": "electric field gradients and quadrupole couplings", "method": {"name": "r²SCAN", "program": "dft", "known_error": "In our tests on 74 crystals, none a known magnet or with a U, 83 quadrupole couplings lay typically 10% from the measured ones, but small ones can be far off, and in four salts with nearly degenerate d orbitals Fe's Mössbauer splittings were mostly 1.6 to 3 times too large."}, "notes": ["The gradients are for atoms at rest. Vzz is the tensor's principal value of largest size. A coupling is the size of eQVzz/h, for the isotope's tabulated quadrupole moment Q (Stone, IAEA, INDC(NDS)-0833, 2021). A site's number counts its element's sites in the structure's order.", "The gradients are those of the magnetic state, whose order, uneven filling of the orbitals or slight distortion can give a site a gradient or an asymmetry that the structure's symmetry forbids. Where it makes a site's atoms differ, the largest is given. An NQR line leaves out the hyperfine field of that order, which would split it.", "The remaining notes are on the crystal's structure and ground state.", "r²SCAN puts the magnetic metals Cr, Fe and Co too low in energy beside many of their compounds, so one that has been made can seem unstable, most of all where that element is among its competing phases.", "r²SCAN can give a metal moments that are too large, or that the real one lacks, and can choose the wrong order."], "caution": "Some of these results are doubtful; see the notes after them.", "values": {"sites": {"La": {"Vzz_1e21_V_per_m2": 13.6, "asymmetry": 0.17, "isotope": "139La", "quadrupole_coupling_size_MHz": 67.9, "highest_NQR_line_MHz": 14.5}, "Co": {"Vzz_1e21_V_per_m2": 1.96, "asymmetry": 0.93, "isotope": "59Co", "quadrupole_coupling_size_MHz": 19.9, "highest_NQR_line_MHz": 3.87}, "Al1": {"Vzz_1e21_V_per_m2": 2.0, "asymmetry": 0.8, "Vzz_axis": "at 56° to its shortest bond (to Co)", "isotope": "27Al", "quadrupole_coupling_size_MHz": 7.1, "highest_NQR_line_MHz": 1.94}, "Al2": {"Vzz_1e21_V_per_m2": 2.38, "asymmetry": 0.14, "Vzz_axis": "at 87° to its shortest bond (to Co)", "isotope": "27Al", "quadrupole_coupling_size_MHz": 8.43, "highest_NQR_line_MHz": 2.52}, "Al3": {"Vzz_1e21_V_per_m2": -4.41, "asymmetry": 0.29, "Vzz_axis": "towards a neighbouring Co", "isotope": "27Al", "quadrupole_coupling_size_MHz": 15.6, "highest_NQR_line_MHz": 4.61}}}, "structure": {"cell": {"a": 8.24, "b": 4.1, "c": 10.99}, "sites": [["La", "4c", 0.1797, 0.25, 0.0064], ["Co", "4c", 0.116, 0.25, 0.3584], ["Al", "4c", 0.0489, 0.25, 0.58], ["Al", "4c", 0.3553, 0.25, 0.7297], ["Al", "4c", 0.3841, 0.25, 0.2674]], "relaxed_in": "r²SCAN", "starting_structure": "a calculated one from the Alexandria database"}, "ground_state": {"method": "r²SCAN", "program": "dft", "energy_above_hull_meV_per_atom": 81, "magnetic_order": "antiferromagnetic"}, "notes_on_the_results": {"notes": ["By Löwdin's projections, Al1's p orbital along the axis of Vzz holds 0.68 electrons, and the two across it 0.78 each on average; Al2's p orbital along the axis of Vzz holds 0.67 electrons, and the two across it 0.79 each on average; Al3's p orbital along the axis of Vzz holds 0.87 electrons, and the two across it 0.66 each on average. These counts move charge from anions to cations, so they compare only between sites with like neighbours, and to about 0.03 electron. In our tests such counts followed large changes of a gradient, but not always those of about 10%.", "At La and Co, a coarser mesh of k-points may change the gradient by up to a quarter, or by 0.04 × 10²¹ V/m² where it is small.", "Where the asymmetry is near 1, Vzz's sign and axis say little."]}, "run_times": {"this_property": ["r²SCAN single point with electric field gradients, 2 runs (40 atoms, spin-polarised): 65 s (72 k-points) and 2.3 min (150 k-points) on 16 vCPUs.", "r²SCAN single point (40 atoms, 144 k-points, spin-polarised): 2.7 min on 16 vCPUs (AMD EPYC).", "Together these used 97 vCPU-minutes."]}}